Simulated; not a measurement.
{"material": "amorphous SiO₂/largely crystalline HfO₂ with an oxide layer of 50% Ga and 50% Po", "family": "dipole layers between amorphous silica and largely crystalline hafnia", "design": {"dopant": "Ga", "codopant": "Po", "share": 50}, "added_cations_1e14_per_cm2": {"Ga": 3.63, "Po": 3.63}, "method": "Learned potentials made this structure. NEP89 quenched the two films, and PET-MAD relaxed them, and then, with every mass set to 25 u, melted the middle of the stack at 5000 K, held it at 3200 K for 4.5 ps, cooled it to 1400 K in 9 ps and then to 100 K, and relaxed it. r²SCAN at 500 eV (PAW, Γ point, dipole correction) then relaxed it for up to 12 steps, towards 0.12 eV/Å. Atoms tagged 0 stayed where the potentials put them, and those tagged 2 moved as one body. The undoped stacks' and crystalline oxides' values were calculated beforehand in the DFT code, with the same PAW files. A threshold shift is the vacuum step of a blank, which is the same stack with a layer of HfO₂, less this stack's.", "check_against_measurements": "This method missed its check: for six elements, differences between mean shifts were 0.32 V off, where 0.25 was allowed and predicting no change gives 0.44. That supports a large change's direction, and not its size. The other quantities are unchecked. No measured shift was compared for Ga. No measured shift was compared for Po.", "limits": "There is no silicon channel, gate metal or fixed charge, and the layer was put at the interface by hand. The potentials have no explicit long-range electrostatics. PET-MAD's energies favour large dipoles more than r²SCAN's do, so it probably exaggerates differences between layers. The slab's free faces can set its gap. The melt's height is fixed by an assumed volume for each oxide, which the added thickness mostly repeats.", "note": "This is one small glass. Its step scatters from glass to glass by 0.6 to 1.2 V, depending on the layer, so only the mean of many is a prediction. A state's shares are as the DFT code divides it among the atoms, and another division would give other shares.", "zero_of_the_shifts": "The blank only adds HfO₂ to HfO₂, which should shift nothing, yet its vacuum step lies 0.26 ± 0.05 V from that of the stack with no layer, for an unknown cause. So the zero of these shifts is unsure by about that much, and those from the blank were mostly more negative than the measured ones.", "threshold_shift_of_all_cells_V": {"mean": -0.516, "standard_error": 0.066, "cells": 127, "mean_from_the_stack_with_no_layer": -0.252}, "r2SCAN": {"vacuum_step_hafnia_less_silica_eV": -0.066, "slab_gap_eV": 3.319, "highest_filled_state_shares": {"Si": 0.0, "O": 0.95, "Hf": 0.05, "Ga": 0.0, "Po": 0.0}, "lowest_empty_state_shares": {"Si": 0.02, "O": 0.42, "Hf": 0.03, "Ga": 0.04, "Po": 0.49}, "threshold_shift_V": -1.534, "largest_force_left_eV_per_angstrom": 0.281, "dopants": {"Ga": {"effective_coordination_number": 4.15, "oxygen_bond_angstrom": 1.869, "share_of_its_oxygens_on_Si": 0.07, "share_of_its_oxygens_on_Hf": 0.43}, "Po": {"effective_coordination_number": 3.18, "oxygen_bond_angstrom": 2.017, "share_of_its_oxygens_on_Si": 0.31, "share_of_its_oxygens_on_Hf": 0.23}}, "Si_O_Si_bridges": 45, "oxygens_on_one_Si": 6, "O_O_bonds": 0}, "structure_from_the_learned_potentials": {"cell_angstrom": [10.5, 10.5, 29.0], "elements": "Si Si Si Si O Si O O O O O O O O Si O Si O O O O Si Si O Si O Si Si O Si O Si O O Si O O Si Si O Si O O O Si O Si O O O O O O O O Si O O O Si O O O O O O Si O O O Si O O O O Hf Hf Hf O O Hf O Hf O Hf O O Hf O O Hf Hf O O Hf Hf O O Hf Hf O O O O Hf O O Hf O Hf O O Hf O O O O O O O Hf O O O O Hf Hf O O O O O Hf Hf O O O O O O O O Hf Hf O O Ga O O O O Po Po O O O Ga O Po Ga O O Ga O O Po", "tags": "1011010101001010100110011001000000101001000111001101111100101101010111101222222221111221111221211111112211122121212122121112112122111222121222221111111111111111111111", "positions_angstrom": [[2.52, 10.355, 15.454], [0.029, 0.477, 6.238], [5.57, 0.915, 10.243], [1.329, 1.034, 9.891], [0.359, 4.674, 5.598], [9.476, 2.74, 10.942], [9.82, 3.483, 7.621], [6.619, 0.552, 11.387], [0.684, 6.24, 7.808], [1.085, 9.938, 16.097], [0.181, 1.954, 5.586], [3.672, 9.9, 7.89], [10.434, 7.473, 10.029], [10.15, 7.222, 5.61], [4.606, 3.832, 9.53], [7.643, 7.976, 5.687], [10.339, 6.107, 9.145], [6.54, 6.491, 7.486], [8.519, 3.264, 5.318], [6.013, 0.202, 8.799], [0.257, 0.569, 13.409], [5.299, 6.483, 8.497], [2.772, 0.63, 7.288], [1.99, 0.755, 11.372], [8.174, 0.106, 11.453], [7.267, 3.893, 7.54], [9.726, 9.904, 8.759], [2.002, 5.032, 10.891], [4.418, 3.445, 7.989], [9.18, 8.419, 6.114], [9.658, 9.838, 5.438], [4.358, 3.107, 6.419], [4.987, 6.878, 5.407], [2.139, 1.494, 8.516], [0.039, 4.941, 12.777], [1.559, 10.446, 6.446], [8.349, 9.658, 12.761], [0.732, 6.16, 6.178], [6.57, 6.749, 5.897], [5.176, 8.004, 9.135], [3.713, 6.039, 6.07], [9.44, 8.628, 7.733], [3.912, 6.239, 7.674], [5.244, 2.514, 10.253], [4.788, 9.583, 8.999], [2.608, 10.141, 13.806], [8.556, 4.02, 8.495], [9.779, 0.637, 7.682], [4.454, 2.747, 19.637], [10.426, 6.526, 12.395], [2.232, 6.563, 5.677], [0.324, 2.273, 10.18], [5.445, 5.264, 9.589], [9.582, 8.29, 17.967], [8.369, 3.156, 9.825], [0.825, 7.464, 11.407], [7.074, 5.351, 5.247], [8.817, 5.601, 8.818], [9.531, 3.978, 11.977], [9.993, 3.36, 6.009], [0.658, 4.949, 9.968], [4.321, 10.33, 10.401], [3.708, 4.437, 5.722], [0.669, 10.088, 9.494], [3.584, 1.677, 6.33], [1.562, 4.454, 12.362], [7.146, 3.866, 5.915], [3.227, 4.178, 10.317], [1.071, 8.882, 12.069], [8.644, 9.994, 9.992], [1.481, 10.352, 12.645], [5.812, 2.971, 5.685], [0.777, 2.748, 19.956], [0.776, 6.616, 23.7], [7.78, 6.615, 23.693], [4.279, 10.497, 22.223], [6.028, 2.661, 23.323], [7.779, 10.498, 22.224], [6.029, 4.132, 21.93], [9.531, 6.66, 21.738], [9.528, 2.661, 23.33], [3.738, 9.33, 15.963], [4.202, 9.488, 18.379], [7.332, 7.182, 14.628], [0.778, 9.536, 18.302], [6.03, 6.659, 21.737], [9.529, 4.132, 21.939], [4.069, 4.296, 18.41], [2.59, 0.268, 18.167], [2.522, 5.577, 18.252], [7.859, 9.504, 18.341], [7.779, 5.246, 22.22], [7.775, 3.809, 23.75], [0.732, 5.53, 20.086], [0.779, 5.248, 22.226], [7.894, 4.161, 18.34], [4.416, 3.998, 16.315], [6.171, 8.089, 17.9], [0.772, 4.208, 18.48], [2.544, 1.629, 19.63], [4.325, 5.507, 20.088], [2.952, 1.424, 15.707], [2.525, 1.412, 21.74], [2.528, 9.385, 21.939], [9.542, 1.654, 19.623], [0.791, 0.245, 20.03], [2.465, 3.051, 18.163], [0.777, 10.499, 22.226], [6.03, 1.409, 21.74], [6.067, 6.809, 19.574], [2.525, 6.663, 21.742], [5.974, 5.287, 18.056], [4.279, 5.247, 22.221], [6.684, 2.479, 17.723], [4.28, 6.614, 23.696], [7.779, 2.809, 19.905], [9.528, 9.383, 21.934], [4.28, 3.806, 23.748], [4.253, 0.236, 20.092], [6.03, 9.381, 21.933], [6.126, 1.546, 19.556], [1.047, 4.507, 16.431], [7.762, 5.501, 19.999], [0.778, 1.366, 23.701], [5.033, 6.862, 15.978], [9.538, 6.942, 19.578], [2.528, 2.66, 23.326], [9.587, 3.048, 18.09], [7.777, 9.057, 23.751], [0.776, 9.058, 23.751], [0.74, 8.074, 19.855], [2.464, 8.281, 18.07], [2.494, 6.988, 19.65], [2.527, 7.911, 23.327], [4.279, 9.056, 23.75], [0.779, 3.809, 23.753], [9.543, 5.573, 18.052], [7.779, 1.366, 23.7], [5.968, 0.047, 18.2], [4.278, 1.364, 23.695], [2.529, 4.133, 21.937], [9.528, 1.412, 21.744], [6.029, 7.909, 23.323], [9.528, 7.91, 23.323], [7.563, 9.536, 16.184], [8.933, 1.484, 11.746], [3.632, 7.656, 15.063], [8.528, 1.548, 15.019], [7.805, 0.249, 20.057], [10.133, 4.898, 14.316], [7.78, 8.033, 19.807], [9.249, 10.228, 14.645], [3.971, 2.854, 14.683], [2.229, 6.649, 11.08], [4.349, 8.02, 19.767], [5.723, 1.962, 14.786], [6.476, 8.094, 16.046], [5.572, 4.96, 14.04], [6.164, 6.626, 13.081], [7.152, 2.384, 15.921], [2.086, 6.752, 14.834], [7.488, 4.25, 16.124], [5.893, 5.176, 15.968], [9.515, 0.292, 18.11], [4.584, 7.782, 13.438], [0.338, 6.182, 15.756]]}, "structure_after_r2SCAN": {"cell_angstrom": [10.5, 10.5, 29.0], "elements": "Si Si Si Si O Si O O O O O O O O Si O Si O O O O Si Si O Si O Si Si O Si O Si O O Si O O Si Si O Si O O O Si O Si O O O O O O O O Si O O O Si O O O O O O Si O O O Si O O O O Hf Hf Hf O O Hf O Hf O Hf O O Hf O O Hf Hf O O Hf Hf O O Hf Hf O O O O Hf O O Hf O Hf O O Hf O O O O O O O Hf O O O O Hf Hf O O O O O Hf Hf O O O O O O O O Hf Hf O O Ga O O O O Po Po O O O Ga O Po Ga O O Ga O O Po", "tags": "1011010101001010100110011001000000101001000111001101111100101101010111101222222221111221111221211111112211122121212122121112112122111222121222221111111111111111111111", "positions_angstrom": [[3.14, 9.659, 15.099], [0.029, 0.477, 6.238], [5.677, 0.882, 10.226], [1.348, 1.014, 9.879], [0.359, 4.674, 5.598], [9.513, 2.733, 11.013], [9.82, 3.483, 7.621], [6.708, 0.518, 11.382], [0.684, 6.24, 7.808], [1.755, 9.089, 15.713], [0.181, 1.954, 5.586], [3.672, 9.9, 7.89], [10.452, 7.39, 10.057], [10.15, 7.222, 5.61], [4.658, 3.793, 9.52], [7.643, 7.976, 5.687], [10.357, 6.053, 9.147], [6.54, 6.491, 7.486], [8.519, 3.264, 5.318], [6.06, 0.186, 8.756], [0.643, 0.405, 13.372], [5.299, 6.483, 8.497], [2.772, 0.63, 7.288], [2.162, 0.693, 11.245], [8.26, 0.06, 11.473], [7.267, 3.893, 7.54], [9.726, 9.904, 8.759], [2.028, 4.904, 10.831], [4.418, 3.445, 7.989], [9.18, 8.419, 6.114], [9.658, 9.838, 5.438], [4.358, 3.107, 6.419], [4.987, 6.878, 5.407], [2.139, 1.494, 8.516], [0.194, 4.854, 12.857], [1.559, 10.446, 6.446], [8.56, 9.5, 12.647], [0.732, 6.16, 6.178], [6.57, 6.749, 5.897], [5.189, 8.007, 9.107], [3.713, 6.039, 6.07], [9.44, 8.628, 7.733], [3.912, 6.239, 7.674], [5.362, 2.492, 10.215], [4.819, 9.585, 8.977], [3.074, 9.871, 13.437], [8.556, 4.02, 8.495], [9.779, 0.637, 7.682], [5.139, 1.818, 19.414], [10.59, 6.433, 12.431], [2.232, 6.563, 5.677], [0.347, 2.234, 10.238], [5.467, 5.248, 9.581], [10.326, 7.37, 17.567], [8.426, 3.192, 9.87], [0.926, 7.344, 11.378], [7.074, 5.351, 5.247], [8.817, 5.601, 8.818], [9.563, 3.966, 12.082], [9.993, 3.36, 6.009], [0.668, 4.856, 9.913], [4.423, 10.312, 10.4], [3.708, 4.437, 5.722], [0.674, 10.074, 9.477], [3.584, 1.677, 6.33], [1.614, 4.283, 12.268], [7.146, 3.866, 5.915], [3.262, 4.061, 10.272], [1.23, 8.782, 11.949], [8.655, 10.011, 9.966], [1.791, 10.214, 12.499], [5.812, 2.971, 5.685], [1.507, 1.799, 19.514], [1.536, 5.663, 23.283], [8.539, 5.663, 23.276], [5.038, 9.544, 21.806], [6.788, 1.709, 22.906], [8.538, 9.546, 21.807], [6.788, 3.179, 21.513], [10.29, 5.708, 21.32], [10.287, 1.708, 22.913], [4.387, 8.604, 15.368], [4.965, 8.585, 17.951], [7.97, 6.431, 14.091], [1.533, 8.616, 17.889], [6.789, 5.707, 21.32], [10.289, 3.18, 21.522], [4.906, 3.312, 18.075], [3.346, -0.665, 17.759], [3.291, 4.647, 17.8], [8.62, 8.583, 17.962], [8.539, 4.294, 21.803], [8.534, 2.856, 23.333], [1.507, 4.569, 19.654], [1.538, 4.296, 21.809], [8.617, 3.295, 17.893], [4.972, 3.316, 15.924], [6.974, 7.219, 17.472], [1.539, 3.225, 18.042], [3.287, 0.69, 19.245], [5.065, 4.587, 19.679], [3.567, 0.686, 15.557], [3.285, 0.46, 21.323], [3.287, 8.432, 21.522], [10.265, 0.728, 19.199], [1.536, -0.702, 19.61], [3.267, 2.125, 17.808], [1.536, 9.546, 21.809], [6.79, 0.456, 21.323], [6.823, 5.928, 19.171], [3.284, 5.711, 21.325], [6.663, 4.535, 17.63], [5.038, 4.295, 21.804], [6.92, 1.865, 17.42], [5.04, 5.661, 23.279], [8.491, 1.864, 19.389], [10.287, 8.431, 21.517], [5.039, 2.854, 23.331], [5.014, -0.72, 19.661], [6.789, 8.429, 21.516], [6.813, 0.637, 19.177], [1.886, 3.507, 15.927], [8.514, 4.564, 19.548], [1.537, 0.414, 23.284], [5.715, 6.157, 15.523], [10.31, 6.002, 19.18], [3.288, 1.708, 22.909], [10.294, 2.144, 17.669], [8.536, 8.105, 23.334], [1.535, 8.106, 23.334], [1.522, 7.122, 19.407], [3.234, 7.343, 17.598], [3.272, 6.033, 19.22], [3.287, 6.959, 22.91], [5.039, 8.103, 23.333], [1.538, 2.856, 23.336], [10.34, 4.658, 17.63], [8.538, 0.414, 23.282], [6.722, -0.798, 17.751], [5.037, 0.412, 23.278], [3.288, 3.181, 21.52], [10.287, 0.46, 21.326], [6.788, 6.957, 22.906], [10.287, 6.958, 22.906], [8.321, 8.665, 15.791], [8.995, 1.452, 11.805], [4.36, 6.932, 14.512], [8.964, 0.842, 15.079], [8.543, -0.674, 19.639], [10.549, 4.818, 14.435], [8.542, 7.108, 19.416], [9.726, 9.684, 14.415], [4.347, 2.128, 14.427], [2.291, 6.513, 10.983], [5.11, 7.104, 19.32], [6.109, 1.25, 14.407], [7.23, 7.245, 15.606], [6.146, 4.191, 13.63], [6.801, 5.76, 12.61], [7.438, 1.659, 15.612], [2.891, 5.896, 14.356], [8.036, 3.445, 15.748], [6.476, 4.433, 15.563], [10.263, -0.619, 17.681], [5.246, 6.958, 12.866], [1.492, 5.426, 15.752]]}, "run_times": ["melt and quench of 2 cells with the learned potential PET-MAD, 64 runs (166 atoms): 2,006 to 6,921 s each on 4 vCPUs (AMD EPYC, Intel Xeon).", "r²SCAN relaxation, 128 runs (166 atoms): 451 to 1,874 s each on 16 vCPUs (AMD EPYC, Intel Xeon).", "HSE06 single point, 4 runs (166 atoms): 658 to 1,834 s each on 16 vCPUs (AMD EPYC, Intel Xeon)."]}